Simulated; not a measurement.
{"formula": "Sm5V2O12", "space_group": "C2/m", "property": "refractive index and optical absorption", "method": {"name": "r²SCAN+U by independent particles, moved to HSE06's gap, without excitons, local fields, phonons or spin–orbit coupling", "program": "our DFT code", "known_error": "We have no test on magnets or with 4f electrons held in the core, and in our tests on 54 other crystals with direct gaps over 1.2 eV, it missed the refractive index measured below the gap by 3% on average."}, "notes": ["In a magnet one shift for all transitions is crude, and those within an ion's own shell, which colour many such crystals, are missing. The 4f electrons of Sm are held in the core, so every transition from or to them is missing, and the real crystal can absorb light below these onsets.", "HSE06 can hold up moments and open a false gap in a compound that is really a metal, as many with one d electron or a mixed valence are.", "The onsets share the error of HSE06's gap. In our tests on seven magnetic oxides of Ti or V, HSE06's gap was 0.9 to 2.2 eV wider than the measured one.", "The remaining notes are on the crystal's structure and ground state.", "Sm is calculated as trivalent, with its 4f electrons held in the core, so their moment and levels are left out. Its PAW file is pslibrary's, regenerated with an added f projector that was set by agreement with VASP.", "Sm's empty 4f level may really lie below the conduction band, and narrow the gap.", "r²SCAN+U can choose the wrong magnetic order, or give one to a crystal that really has none.", "A U can give moments to a compound with one d electron that really has none, as it does the metal SrVO₃, and VO₂, whose ions really pair."], "caution": "Some of these results are doubtful; see the notes after them.", "structure": {"cell": {"a": 12.394, "b": 5.831, "c": 7.465, "beta": 107.45}, "sites": [["Sm", "2a", 0, 0, 0], ["Sm", "4i", 0.3087, 0, 0.1436], ["Sm", "4i", 0.3102, 0, 0.6673], ["V", "4h", 0, 0.2311, 0.5], ["O", "4i", 0.0012, 0, 0.6798], ["O", "4i", 0.4997, 0, 0.6707], ["O", "8j", 0.1546, 0.2505, 0.0786], ["O", "8j", 0.1551, 0.2552, 0.5759]], "relaxed_in": "r²SCAN+U (U = 1 eV on V)", "starting_structure": "a calculated one from the Alexandria database"}, "values": {"refractive_index_at_long_wavelengths": 2.28, "electronic_permittivity": 5.2, "refractive_index_at_589_nm": 1.98, "refractive_index_at_589_nm_by_polarisation": {"along b": 1.09, "along c": 2.18, "perpendicular to the bc plane": 2.42}, "birefringence_at_long_wavelengths": 0.369, "birefringence_at_589_nm": 1.33, "abbe_number": null, "onset_of_direct_absorption_at_1_per_μm_eV": 1.73, "onset_above_band_gap_eV": 0.15, "onset_of_direct_absorption_at_10_per_μm_eV": 1.73, "direct_absorption_at_589_nm_per_μm": 0, "efficiency_of_an_ideal_solar_cell_0.5_μm_thick_by_direct_absorption_percent": 13.0}, "ground_state": {"method": "r²SCAN+U", "program": "our DFT code", "energy_above_hull_meV_per_atom": 20, "magnetic_order_without_4f_moments": "antiferromagnetic", "kind_of_order_is_decided_in_this_method": false}, "notes_on_the_results": {"notes": ["Every transition is moved up by 0.74 eV, which makes the least direct gap 1.73 eV, as in HSE06. The band gap in HSE06 is 1.58 eV, and without phonons nothing is absorbed between the two.", "The transition across r²SCAN+U's least direct gap is weak: its Kane energy 2|p|²/m is 0.35 eV, as a mean over polarisations. The first transition at that point whose mean Kane energy is 1 eV or more lies 2.52 eV higher. But absorption is strong just above that gap, so the transition across the least direct gap doesn't describe the edge.", "Some polarisation reaches 1 per μm at 1.73 eV, but from 2.05 to 2.60 eV none does, and only at 3.09 eV do they all. The first polarisation lies along b and the last along b, 0° apart. In between, the strongest absorption falls back to 0.00 per μm, at 2.12 eV.", "Up to 9 eV, the mean ε₂, smoothed by 0.1 eV, has peaks of 0.25 at 2.7 eV, 3.9 at 4.2 eV, 4.7 at 7.4 eV and 4.8 at 8.2 eV.", "The mean index rises by 0.5534 from 656 to 486 nm, for an Abbe number of 1.8, which doesn't count, since the crystal absorbs at or near those wavelengths.", "Sunlight (AM1.5G) offers 26.2 mA/cm² above the band gap of 1.58 eV, of which a film 500 nm thick on a mirror, with no reflection at its front, absorbs 11.3 by direct transitions. With only the radiative loss of a perfect absorber with that gap, a film's efficiency would be 13.0%.", "A weaker band lies below the main absorption, and the onset at 1 per μm may be either's.", "The remaining notes are on the crystal's structure and ground state.", "The magnetic order is undecided, since the lowest states are too close to rank with confidence.", "The gap depends on the order: in r²SCAN+U and on the same k-points, another state, with a net moment of 1.0 μB per formula unit, has a gap that is 0.13 eV narrower."]}, "run_times": {"this_property": ["Our DFT code, HSE06 single point with band energies (38 atoms, 15 k-points, bands at 6 k-points, spin-polarised): 17 min on 16 vCPUs (Intel Xeon).", "Our DFT code, r²SCAN+U single point with independent-particle optics (38 atoms, 200 k-points, 334 bands, k·p interpolation between the k-points, spin-polarised): 7.5 min on 16 vCPUs (Intel Xeon).", "Our DFT code, r²SCAN+U single point with independent-particle optics (38 atoms, 200 k-points, 1 k-point for the optics, 119 empty bands, spin-polarised): 5.3 min on 16 vCPUs (Intel Xeon).", "Together these used 7.8 vCPU-hours."]}}